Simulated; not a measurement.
{"formula": "MgSn2", "space_group": "R-3m", "property": "orbital make-up of the electronic states", "method": {"name": "r²SCAN, with Löwdin's projections of the states", "program": "our DFT code", "known_error": "In our tests on 61 crystals, our DFT code and VASP agreed within 0.05 eV on a centre and 1 point on a share nine times in ten, but another choice of orbitals often changes a share by 10 to 60% of itself, and typically moves a centre by 0.1 eV, or by 0.3 for an early metal's d and 0.7 for a metal's p."}, "notes": ["Our DFT code projects the states on free atoms' orbitals, made orthogonal by Löwdin's method, and our own script averages over energy, so counts and shares are approximate.", "A shell's centre is the mean energy of the middle 80% of its filled states, over all its element's atoms, and its marks are the means around their 10% and 90% points. Its count includes its share of the bonds, so a formally empty shell has one too.", "Energies are from the Fermi level, and states are counted down to −17 eV. A shell may have gaps between its marks, so its centre is a mean and needn't be a level. Weight in a distant band can pull a mark far out, and the centre too.", "Densities of states are of both spins, and are converged to about 5%, except beside narrow peaks and in dips. Those at the Fermi level are averaged over about 0.1 eV, so beside a steep edge they take in its tail.", "The rest of the states lies in shells that aren't named, such as most elements' outer s, or in no orbital, as between the atoms. Most metals' empty p shells aren't projected on, so their neighbours' counts and shares take in part of that weight.", "These states are calculated without spin–orbit coupling, which would split Sn 5p.", "The remaining notes are on the crystal's structure and ground state.", "r²SCAN puts grey tin, the reference for Sn, about 0.1 eV per atom too far below white tin, the metal (against the real difference in Mehl et al., arXiv:2010.07168). So a metal's formation energy can be about 0.1 eV too high for each Sn atom, as our fit to measured intermetallics also finds, with a wide scatter. That changes its energy above the hull only where elemental Sn is a competing phase."], "caution": "The crystal's structure or ground state is in some doubt; see the notes after the results.", "structure": {"cell": {"a": 4.524, "c": 14.033}, "sites": [["Mg", "3a", 0, 0, 0], ["Sn", "6c", 0, 0, 0.2197]], "relaxed_in": "r²SCAN", "starting_structure": "a guess, made by putting other elements into a known structure and scaling its cell"}, "values": {"filled_shells": {"Sn 5s": {"electrons_per_atom": 1.6, "centre_eV": -7.37, "lower_mark_eV": -9.9, "upper_mark_eV": -2.7}, "Sn 5p": {"electrons_per_atom": 3.0, "centre_eV": -2.99, "lower_mark_eV": -7.1, "upper_mark_eV": -1.0}}, "states_at_the_fermi_level_per_eV_per_atom": 0.3, "mean_states_per_eV_per_atom_in_ranges_from_the_fermi_level": {"−1.5 to 0 eV": 0.32, "−0.3 to 0 eV": 0.27, "0 to 0.3 eV": 0.28, "0 to 1.5 eV": 0.45}, "shares_at_the_fermi_level_percent": {"Sn 5p": 62, "Sn 5s": 15, "the rest": 23}, "states_at_the_fermi_level_per_eV_per_atom_of_its_element": {"Sn 5s": 0.068, "Sn 5p": 0.28}}, "ground_state": {"method": "r²SCAN", "program": "our DFT code", "energy_above_hull_meV_per_atom": 94, "magnetic_order": "none"}, "notes_on_the_results": {"notes": ["Within 1.5 eV of the Fermi level the density of states, per eV and atom and averaged over about 0.1 eV, is highest (0.74) at +1.25 eV. Within 1.5 eV of the Fermi level it is lowest (0.16) at −0.50 eV.", "The remaining notes are on the crystal's structure and ground state.", "The crystal's relaxation moved far from the starting structure."]}, "run_times": {"this_property": ["Our DFT code, r²SCAN single point with density of states (3 atoms, 10×10×10 k-mesh, 17×17×17 k-mesh for the density of states): 16 s on 4 vCPUs (AMD EPYC)."]}}